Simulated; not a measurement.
{"formula": "LiVO3", "space_group": "C2/c", "property": "spin–orbit splittings at the band edges", "method": {"name": "r²SCAN with spin–orbit coupling", "program": "dft", "known_error": "In our tests on 11 semiconductors with no atom heavier than tellurium, r²SCAN's split-off energies were typically 5% under the measured ones (in Carrier and Wei, arXiv:cond-mat/0403409), while its gaps are usually too narrow, and its spin splittings have had only one test against measurement (Sakano et al., arXiv:1205.3005)."}, "notes": ["The bands, and so the gap, were made self-consistent with spin–orbit coupling, with no atom moved.", "The crystal has an inversion, which with time reversal keeps every level twofold, so no band's spins are split.", "Coordinates of k are in the reciprocal axes of the conventional cell.", "The remaining notes are on the crystal's structure and ground state.", "In a chromate or an alkali metal's vanadate, the gap in r²SCAN can be too wide, as four were by 15 to 23% in our tests."], "values": {"r²SCAN_gap_without_the_coupling_eV": 3.42, "r²SCAN_gap_with_the_coupling_eV": 3.42, "valence_top_at": "near k = (0, 0.17, 0)", "conduction_bottom_at": "near k = (1, 0, −0.21)", "valence_spin_splitting_meV": 0, "valence_spin_splitting_coefficient_α_eV_Å": 0, "conduction_spin_splitting_meV": 0, "conduction_spin_splitting_coefficient_α_eV_Å": 0}, "measured": ["Measured: band gap 3.1 eV (powder, 295 K, diffuse reflectance)."], "structure": {"cell": {"a": 10.228, "b": 8.348, "c": 5.838, "beta": 111.24}, "sites": [["Li", "4e", 0, 0.0794, 0.25], ["Li", "4e", 0, 0.7214, 0.25], ["V", "8f", 0.2149, 0.4047, 0.2357], ["O", "8f", 0.1119, 0.1116, 0.6635], ["O", "8f", 0.1475, 0.4707, 0.9224], ["O", "8f", 0.1478, 0.2266, 0.221]], "relaxed_in": "r²SCAN", "starting_structure": "a calculated one from the Materials Project"}, "ground_state": {"method": "r²SCAN", "program": "dft", "energy_above_hull_meV_per_atom": 0, "magnetic_order": "none"}, "notes_on_the_results": {"notes": ["Without the coupling, neither edge is a threefold level that lies clear of the other bands, so no split-off energy is given."]}, "run_times": {"this_property": ["r²SCAN+SOC single point with band energies (20 atoms, 36 k-points, with a search for the band edges over many further k-points): 16 s on 16 vCPUs (AMD EPYC)."]}}